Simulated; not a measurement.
{"fragment": "Al(N(CH3)2)3", "formula": "AlC6H18N3", "covered_by": "(Cp)*, 5 in the cell, or 2.5 a nm²", "abbreviations": {"Cp": "cyclopentadienyl, C5H5"}, "face": "Al₃Sc(111)", "about": "Part of a network of reactions for the thermal atomic layer deposition of Al3Sc on itself. The slab was cut from the crystal at rev-vdW-DF2's lattice (a = 4.094 Å), and is 7.3 Å thick, with its lowest 50% of atoms held and Al and Sc outermost. In rev-vdW-DF2 it had the lowest surface energy of 9 endings of 5 low-index faces that aren't polar, each in its smallest cell, at chemical potentials midway between those of the film's equilibria with its two neighbouring solids. In rev-vdW-DF2's tests of this slab with Cl, CO and an adatom, a finer k-mesh than the energies' moved an energy of adsorption by up to 0.03 eV (2.3%), a wider cell (where the site was the same) by 0.04 eV (2.8%), and more held layers by 0.11 eV (7.6%), where the percentages are of those energies' mean size.", "method": "Plane-wave PAW DFT in our DFT code. rev-vdW-DF2 made the structures and vibrations, from starts that learned potentials proposed, and r²SCAN+rVV10, optB88-vdW and RPBE are single points on those structures. optB88-vdW is close kin to rev-vdW-DF2, so their agreement shows little. RPBE has no dispersion, so it binds large fragments too weakly, to the slab and to each other. A star marks what is adsorbed. Energies are electronic, with no zero-point energy unless they say so. PET-MAD ran with D3 dispersion. The slab is Al84Sc28, with its lowest 56 atoms held, in a cell of 2.03 nm² by 27.5 Å, with a dipole correction. Its k-mesh is 2×2 shifted for structures and 2×2 shifted for energies, which are extrapolated from a Gaussian smearing of 0.2 eV. Each energy had a search for lower electronic states. rev-vdW-DF2's also tested for a magnet, and the other methods have spin only where it found one. In a bond or a structure the slab's atoms are marked (s) and the layer's (l), and z is from the slab's highest atom under the layer alone. Atoms count as bonded within 1.22 times the sum of their covalent radii plus 0.1 Å, and hollows of different stacking aren't told apart. Wavenumbers are with the slab held still, so by the reduced mass the stretch of a bond to one of its atoms is too low, by up to about half where that atom is much the lighter. The layer is held still too, so the stretch of a heavy atom's bond to one of its light atoms can be several times too low. The layer's copies are spectators, and whatever the equation names is added to them. Every structure has that same count, which stay whole on the slab but are arranged anew, and its energy is taken against the layer alone, as its own search arranged it, which needn't be the lowest way. What is added can squeeze the spectators into the rest of a small cell, which can cost more than on a wide face at this coverage. Only a metal atom that is added, bare or in a complex, may bond to spectators, and not if one of its ligands is their like. Any other bond to one counts as another species, and so as another step. Whether such a layer would form, or last at a process's temperature, isn't tested here.", "the_layer_alone_in_rev-vdW-DF2": {"copies_by_their_bonds": {"C to 1 Sc (×5)": 5}}, "known_errors": ["Against 9 binding energies of H, O and small molecules on Ru, Rh and Ir, derived from measurements, the mean absolute error was 0.33 eV (29% of the mean size) in rev-vdW-DF2, 0.49 (43%) in r²SCAN+rVV10, 0.33 (29%) in optB88-vdW and 0.29 (25%) in RPBE. In rev-vdW-DF2, all of them were too strong. RPBE's error is mostly that of NH₃ and two alkanes, which it binds too weakly or not at all. In rev-vdW-DF2, 7 differences between them of over 0.2 eV (0.61 on average) were 25% off, and 100% had the right sign. So rev-vdW-DF2 missed our pass mark (0.2 eV and 25%, with differences under 50% off and 85% right in sign). Trends between faces are barely tested. No measured case had a halogen, a precursor or a large ligand, or was on Mo or a compound.", "In all 26 whole reactions that were checked against tabulated enthalpies (of metal halides, carbonyls and RuO₄), all four methods put the way from the gaseous precursor to the film too far uphill, by a mean 1.6 to 1.9 eV a molecule (47% to 57% of the mean size). Their spread doesn't show this error, and how it's shared among the steps is unknown.", "That check is of clean faces. Among spectators only two values were checked, water's binding among O on Ru and CO's barrier to burning among O on Rh (with 0.44 of a layer, against the measured 0.5), and the mean absolute error was 0.18 eV (20% of the mean size) in rev-vdW-DF2, 0.33 (37%) in r²SCAN+rVV10, 0.18 (21%) in optB88-vdW and 0.27 (30%) in RPBE. These are too few for a pass.", "A lower arrangement may exist. A fragment that is no step's reactant has seldom had such a start.", "Of 161 random states and tops on covered faces, a search twice as long from another seed found one lower by over 0.1 eV for 29 (18%), by 1.12 eV at most, and only a higher one for 25. It found one for 1 of the 2 that had none.", "In 14 random cases with no spin in the narrower cells, VASP's r²SCAN+rVV10 gave the saddles' heights over their two ends within 0.008 eV of this program's on average (1.0% of their mean size), and 0.04 eV at worst."], "search": "The learned potential PET-MAD relaxed 56 starts, and then 32 changes to the lowest. The starts brought the free molecule down onto the layer or into a hole in it, or took its poses from the clean face, so a lower form may lie behind a barrier. Another learned potential relaxed the lowest again. DFT relaxed 5 of the proposed structures.", "reaction": "Al(N(CH3)2)3(g) → Al(N(CH3)2)3*", "its_energy_eV": {"covered": {"rev-vdW-DF2": -1.0, "r²SCAN+rVV10": -1.18, "optB88-vdW": -1.25, "RPBE": 1.56, "range": "2.81 eV, 225% of their mean size (0.25 eV without RPBE)", "signs": "differ, but only by RPBE's"}, "clean": {"rev-vdW-DF2": -2.03, "r²SCAN+rVV10": -2.13, "optB88-vdW": -2.14, "RPBE": -0.32}}, "rise_from_the_clean_face_eV": {"rev-vdW-DF2": 1.03, "r²SCAN+rVV10": 0.95, "optB88-vdW": 0.88, "RPBE": 1.88, "range": "1.00 eV, 84% of their mean size (0.15 eV without RPBE)", "signs": "agree"}, "entrance": "PET-MAD pressed the molecule through the layer onto the slab and lifted it off in several ways, and DFT relaxed only the highest point of the lowest one or two, with the height of its centre held and springs that keep its bonds from stretching far, which can raise it. A point whose layer then moved by over 0.8 Å is passed over, so the easiest way in may be lower. It lay 3.9 Å from the slab, and at -0.45 eV against the free molecule in rev-vdW-DF2. So no clear barrier over the gas was seen, but the potential may hide one further in. The layer moved by up to 0.7 Å in that relaxation, so a point further in may lie higher.", "in_rev-vdW-DF2": {"bonded": "Al to 2 Al and 1 Sc; N to 1 Sc; N to 1 Al", "bonded_on_the_clean_face": "Al to 2 Al and 1 Sc; N to 1 Sc; N to 1 Al", "bonds_to_the_slab_Å": {"Al1–Al(s)": [2.79, 2.94], "Al1–Sc(s)": [2.97], "N6–Sc(s)": [2.33], "N24–Al(s)": [2.12]}, "own_bonds_Å": {"Al1–N6": 1.92, "C2–N6": 1.47, "N6–C7": 1.47, "Al1–N15": 1.83, "C11–N15": 1.45, "N15–C16": 1.45, "Al1–N24": 1.94, "C20–N24": 1.48, "N24–C25": 1.47}, "bader_charge_e": -0.62, "bader_charges_e": {"Al1": 1.93, "C2": 0.31, "N6": -1.39, "C7": 0.31, "C11": 0.35, "N15": -1.38, "C16": 0.35, "C20": 0.29, "N24": -1.49, "C25": 0.3}, "work_function_eV": {"the_layer_alone": 3.96, "with_it": 3.81}, "wavenumbers_cm-1": "55 88 98 115 126 147 150 162 175 180 194 200 211 215 232 240 259 279 298 303 321 353 363 378 393 422 447 528 566 610 911 918 971 1028 1031 1059 1069 1078 1081 1107 1114 1123 1124 1134 1163 1204 1208 1251 1376 1386 1393 1402 1402 1411 1414 1419 1420 1424 1429 1430 1436 1442 1449 1452 1454 1470 2827 2835 2845 2847 2858 2858 2876 2885 2931 2934 2949 2967 2972 2992 3001 3010 3036 3057", "to_the_nearest_spectators_Å": ["H3–H(l) 1.91", "H4–H(l) 1.96", "H12–H(l) 2.03"], "structure_Å": "Al1 0.00 0.00 2.08; C2 0.76 2.71 2.64; H3 0.45 3.77 2.68; H4 1.70 2.68 2.07; H5 0.94 2.39 3.68; N6 -0.26 1.89 1.97; C7 -1.53 2.21 2.63; H8 -1.79 3.27 2.46; H9 -1.49 2.04 3.73; H10 -2.35 1.60 2.22; C11 -2.16 -0.90 3.81; H12 -2.65 -1.03 2.83; H13 -2.32 -1.83 4.38; H14 -2.69 -0.09 4.35; N15 -0.75 -0.62 3.63; C16 -0.07 -0.57 4.90; H17 0.99 -0.31 4.79; H18 -0.52 0.17 5.59; H19 -0.11 -1.55 5.43; C20 2.03 -1.91 2.48; H21 3.03 -2.30 2.19; H22 1.27 -2.54 2.01; H23 1.93 -2.00 3.58; N24 1.88 -0.51 2.04; C25 2.93 0.27 2.71; H26 3.90 -0.23 2.57; H27 2.74 0.37 3.80; H28 3.01 1.26 2.27; Sc(s) -0.30 1.70 -0.35; Al(s) -0.89 -1.14 -0.31; Al(s) 2.01 -0.22 -0.06; H(l) -0.43 5.38 2.17; H(l) 3.14 3.28 3.26; H(l) -4.03 0.42 2.47"}, "notes_on_the_results": {"doubts": ["Al(N(CH3)2)3*, with the layer, moves an atom of the slab by about 1.46 Å, so it doesn't simply lie on the face as that was cut."]}, "run_times": ["a search for a fragment's layers with the learned potential PET-MAD (192 atoms): 4,096 s on 16 vCPUs (AMD EPYC).", "anneals by molecular dynamics, and relaxations with a learned potential, and not DFT (162 atoms): 142 s on one shared H100.", "relaxations with a learned potential, and not DFT, 2 runs (162 to 190 atoms): 2 to 3 s each on one shared H100.", "rev-vdW-DF2 relaxation of a slab in our DFT code, 10 runs (162 to 190 atoms): 205 to 878 s each on 16 vCPUs (AMD EPYC, Intel Xeon).", "rev-vdW-DF2 single point on a slab in our DFT code, with a search for lower electronic states, 7 runs (162 to 190 atoms): 47 to 402 s each on 16 vCPUs (AMD EPYC, Intel Xeon).", "a search for a fragment's poses with the learned potential PET-MAD (140 atoms): 1,860 s on 16 vCPUs (Intel Xeon).", "a search for a fragment's poses among spectators with the learned potential PET-MAD (190 atoms): 2,204 s on 16 vCPUs (Intel Xeon).", "r²SCAN+rVV10 single point on a slab in our DFT code, with a search for lower electronic states, 4 runs (162 to 190 atoms): 118 to 460 s each on 16 vCPUs (AMD EPYC, Intel Xeon).", "optB88-vdW single point on a slab in our DFT code, with a search for lower electronic states, 4 runs (162 to 190 atoms): 44 to 137 s each on 16 vCPUs (AMD EPYC, Intel Xeon).", "RPBE single point on a slab in our DFT code, with a search for lower electronic states, 4 runs (162 to 190 atoms): 36 to 106 s each on 16 vCPUs (AMD EPYC, Intel Xeon).", "rev-vdW-DF2 force constants of an adsorbate by finite differences in our DFT code, 5 runs (190 atoms): 970 to 2,902 s each on 16 vCPUs (AMD EPYC, Intel Xeon).", "rev-vdW-DF2 relaxation with a molecule's height held in our DFT code, with the learned potential PET-MAD choosing the steps, 2 runs (190 atoms): 269 to 324 s each on 16 vCPUs (AMD EPYC, Intel Xeon)."]}